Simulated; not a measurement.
{"series": "dissociative adsorption, as the crystal changes (reaction: SiH₂Cl₂(g) → SiH₂Cl* + Cl*; face: (001)-2×1; cover of the other sites: Cl; site: the two atoms of one dimer)", "what_changes": "the crystal", "about": "These values are gathered from the members' own records, and the series may have further members that aren't given here. A pair of members is compared in the methods that have both. The methods disagree on it if two put it in opposite orders, each by more than any stated margin, and it's otherwise too close to tell if one is within that margin. Signs are counted likewise. A percentage is null where the mean size is within the margin. Agreement between methods doesn't show that they're right.", "quantities": [{"quantity": "the barrier from the lowest earlier minimum on the surface to the saddle, in eV", "methods_and_checks": ["Plane-wave PAW DFT on slabs in the DFT code, with no zero-point terms. A learned potential proposed the structures, r²SCAN+rVV10 converged them, and any other method is a single point on those. This sort of step missed our check against measurements. Against 3 measured activation energies of hydrides' and HCl's sticking on Si(001) and Ge(001), with zero-point terms added and the lowest of our mechanisms for each, r²SCAN+rVV10 was off by 0.33 eV on average (98% of their mean size), and too low in each. On the same structures the error was 0.26 eV (77%) in HSE06-D3(BJ), 0.21 eV (62%) in rev-vdW-DF2, 0.19 eV (57%) in RPBE. An apparent activation energy of sticking is only a rough measure of the saddle's energy from the gas. RPBE has no dispersion term, so can put a state that dispersion binds, as it does a large adsorbed molecule, far too high. The methods' agreement is therefore also counted without it. A value “on a cluster” is a hybrid's on the slab, corrected to the named method on a cluster that is cut from it, and so isn't independent of that hybrid's."], "members": [{"member": "Ge, at the two atoms of one dimer (bare Ge and bare Ge)", "r²SCAN+rVV10": 0.61, "HSE06-D3(BJ)": 0.64, "rev-vdW-DF2": 0.73, "RPBE": 0.67, "ωB97M-V on a cluster": 0.81}, {"member": "Si, at the two atoms of one dimer (bare Si and bare Si)", "r²SCAN+rVV10": 0.14, "CCSD(T) on a cluster": 0.24, "HSE06-D3(BJ)": 0.14, "rev-vdW-DF2": 0.17, "RPBE": 0.17, "ωB97M-V on a cluster": 0.25}], "agreement": {"margin": 0.03, "all methods but RPBE and ωB97M-V on a cluster and CCSD(T) on a cluster": {"on_each_member's_sign": {"agree": 2, "disagree": 0}, "on_each_pair's_order": {"agree": 1, "disagree": 0}}, "all methods": {"on_each_member's_sign": {"agree": 2, "disagree": 0}, "on_each_pair's_order": {"agree": 1, "disagree": 0}}, "HSE06-D3(BJ) against r²SCAN+rVV10": {"on_each_member's_sign": {"agree": 2, "disagree": 0}, "on_each_pair's_order": {"agree": 1, "disagree": 0}, "mean_difference": 0.015, "mean_absolute_difference_as_percent_of_the_mean_size": 4.0, "mean_absolute_difference_in_changes_between_members_as_percent_of_their_mean_size": 6.4}, "rev-vdW-DF2 against r²SCAN+rVV10": {"on_each_member's_sign": {"agree": 2, "disagree": 0}, "on_each_pair's_order": {"agree": 1, "disagree": 0}, "mean_difference": 0.075, "mean_absolute_difference_as_percent_of_the_mean_size": 20.0, "mean_absolute_difference_in_changes_between_members_as_percent_of_their_mean_size": 19.1}, "RPBE against r²SCAN+rVV10": {"on_each_member's_sign": {"agree": 2, "disagree": 0}, "on_each_pair's_order": {"agree": 1, "disagree": 0}, "mean_difference": 0.045, "mean_absolute_difference_as_percent_of_the_mean_size": 12.0, "mean_absolute_difference_in_changes_between_members_as_percent_of_their_mean_size": 6.4}, "ωB97M-V on a cluster against r²SCAN+rVV10": {"on_each_member's_sign": {"agree": 2, "disagree": 0}, "on_each_pair's_order": {"agree": 1, "disagree": 0}, "mean_difference": 0.155, "mean_absolute_difference_as_percent_of_the_mean_size": 41.3, "mean_absolute_difference_in_changes_between_members_as_percent_of_their_mean_size": 19.1}}}, {"quantity": "the largest rise on the whole way from the reactants to the products, any desorption included, in eV", "methods_and_checks": ["Plane-wave PAW DFT on slabs in the DFT code, with no zero-point terms. A learned potential proposed the structures, r²SCAN+rVV10 converged them, and any other method is a single point on those. This sort of step missed our check against measurements. Against 3 measured activation energies of hydrides' and HCl's sticking on Si(001) and Ge(001), with zero-point terms added and the lowest of our mechanisms for each, r²SCAN+rVV10 was off by 0.33 eV on average (98% of their mean size), and too low in each. On the same structures the error was 0.26 eV (77%) in HSE06-D3(BJ), 0.21 eV (62%) in rev-vdW-DF2, 0.19 eV (57%) in RPBE. An apparent activation energy of sticking is only a rough measure of the saddle's energy from the gas. RPBE has no dispersion term, so can put a state that dispersion binds, as it does a large adsorbed molecule, far too high. The methods' agreement is therefore also counted without it. A value “on a cluster” is a hybrid's on the slab, corrected to the named method on a cluster that is cut from it, and so isn't independent of that hybrid's."], "members": [{"member": "Ge, at the two atoms of one dimer (bare Ge and bare Ge)", "r²SCAN+rVV10": 0.61, "HSE06-D3(BJ)": 0.64, "rev-vdW-DF2": 0.73, "RPBE": 0.72, "ωB97M-V on a cluster": 0.81}, {"member": "Si, at the two atoms of one dimer (bare Si and bare Si)", "r²SCAN+rVV10": 0.14, "CCSD(T) on a cluster": 0.24, "HSE06-D3(BJ)": 0.14, "rev-vdW-DF2": 0.17, "RPBE": 0.23, "ωB97M-V on a cluster": 0.25}], "agreement": {"margin": 0.03, "all methods but RPBE and ωB97M-V on a cluster and CCSD(T) on a cluster": {"on_each_member's_sign": {"agree": 2, "disagree": 0}, "on_each_pair's_order": {"agree": 1, "disagree": 0}}, "all methods": {"on_each_member's_sign": {"agree": 2, "disagree": 0}, "on_each_pair's_order": {"agree": 1, "disagree": 0}}, "HSE06-D3(BJ) against r²SCAN+rVV10": {"on_each_member's_sign": {"agree": 2, "disagree": 0}, "on_each_pair's_order": {"agree": 1, "disagree": 0}, "mean_difference": 0.015, "mean_absolute_difference_as_percent_of_the_mean_size": 4.0, "mean_absolute_difference_in_changes_between_members_as_percent_of_their_mean_size": 6.4}, "rev-vdW-DF2 against r²SCAN+rVV10": {"on_each_member's_sign": {"agree": 2, "disagree": 0}, "on_each_pair's_order": {"agree": 1, "disagree": 0}, "mean_difference": 0.075, "mean_absolute_difference_as_percent_of_the_mean_size": 20.0, "mean_absolute_difference_in_changes_between_members_as_percent_of_their_mean_size": 19.1}, "RPBE against r²SCAN+rVV10": {"on_each_member's_sign": {"agree": 2, "disagree": 0}, "on_each_pair's_order": {"agree": 1, "disagree": 0}, "mean_difference": 0.1, "mean_absolute_difference_as_percent_of_the_mean_size": 26.7, "mean_absolute_difference_in_changes_between_members_as_percent_of_their_mean_size": 4.3}, "ωB97M-V on a cluster against r²SCAN+rVV10": {"on_each_member's_sign": {"agree": 2, "disagree": 0}, "on_each_pair's_order": {"agree": 1, "disagree": 0}, "mean_difference": 0.155, "mean_absolute_difference_as_percent_of_the_mean_size": 41.3, "mean_absolute_difference_in_changes_between_members_as_percent_of_their_mean_size": 19.1}}}, {"quantity": "the saddle's energy from the gas, in eV", "methods_and_checks": ["Plane-wave PAW DFT on slabs in the DFT code, with no zero-point terms. A learned potential proposed the structures, r²SCAN+rVV10 converged them, and any other method is a single point on those. This sort of step missed our check against measurements. Against 3 measured activation energies of hydrides' and HCl's sticking on Si(001) and Ge(001), with zero-point terms added and the lowest of our mechanisms for each, r²SCAN+rVV10 was off by 0.33 eV on average (98% of their mean size), and too low in each. On the same structures the error was 0.26 eV (77%) in HSE06-D3(BJ), 0.21 eV (62%) in rev-vdW-DF2, 0.19 eV (57%) in RPBE. An apparent activation energy of sticking is only a rough measure of the saddle's energy from the gas. RPBE has no dispersion term, so can put a state that dispersion binds, as it does a large adsorbed molecule, far too high. The methods' agreement is therefore also counted without it. A value “on a cluster” is a hybrid's on the slab, corrected to the named method on a cluster that is cut from it, and so isn't independent of that hybrid's."], "members": [{"member": "Ge, at the two atoms of one dimer (bare Ge and bare Ge)", "r²SCAN+rVV10": -0.11, "HSE06-D3(BJ)": -0.2, "rev-vdW-DF2": 0.06, "RPBE": 0.72, "ωB97M-V on a cluster": -0.04}, {"member": "Si, at the two atoms of one dimer (bare Si and bare Si)", "r²SCAN+rVV10": -0.51, "CCSD(T) on a cluster": -0.43, "HSE06-D3(BJ)": -0.69, "rev-vdW-DF2": -0.48, "RPBE": 0.23, "ωB97M-V on a cluster": -0.55}], "agreement": {"margin": 0.03, "all methods but RPBE and ωB97M-V on a cluster and CCSD(T) on a cluster": {"on_each_member's_sign": {"agree": 1, "disagree": 1}, "on_each_pair's_order": {"agree": 1, "disagree": 0}}, "all methods": {"on_each_member's_sign": {"agree": 0, "disagree": 2}, "on_each_pair's_order": {"agree": 1, "disagree": 0}}, "HSE06-D3(BJ) against r²SCAN+rVV10": {"on_each_member's_sign": {"agree": 2, "disagree": 0}, "on_each_pair's_order": {"agree": 1, "disagree": 0}, "mean_difference": -0.135, "mean_absolute_difference_as_percent_of_the_mean_size": 43.5, "mean_absolute_difference_in_changes_between_members_as_percent_of_their_mean_size": 22.5}, "rev-vdW-DF2 against r²SCAN+rVV10": {"on_each_member's_sign": {"agree": 1, "disagree": 1}, "on_each_pair's_order": {"agree": 1, "disagree": 0}, "mean_difference": 0.1, "mean_absolute_difference_as_percent_of_the_mean_size": 32.3, "mean_absolute_difference_in_changes_between_members_as_percent_of_their_mean_size": 35.0}, "RPBE against r²SCAN+rVV10": {"on_each_member's_sign": {"agree": 0, "disagree": 2}, "on_each_pair's_order": {"agree": 1, "disagree": 0}, "mean_difference": 0.785, "mean_absolute_difference_as_percent_of_the_mean_size": 253.2, "mean_absolute_difference_in_changes_between_members_as_percent_of_their_mean_size": 22.5}, "ωB97M-V on a cluster against r²SCAN+rVV10": {"on_each_member's_sign": {"agree": 2, "disagree": 0}, "on_each_pair's_order": {"agree": 1, "disagree": 0}, "mean_difference": 0.015, "mean_absolute_difference_as_percent_of_the_mean_size": 17.7, "mean_absolute_difference_in_changes_between_members_as_percent_of_their_mean_size": 27.5}}}, {"quantity": "the adsorption energy, in eV", "methods_and_checks": ["Plane-wave PAW DFT on slabs in the DFT code, with no zero-point terms. A learned potential proposed the structures, r²SCAN+rVV10 converged them, and any other method is a single point on those. This sort of step missed our check against measurements. Against 3 measured activation energies of hydrides' and HCl's sticking on Si(001) and Ge(001), with zero-point terms added and the lowest of our mechanisms for each, r²SCAN+rVV10 was off by 0.33 eV on average (98% of their mean size), and too low in each. On the same structures the error was 0.26 eV (77%) in HSE06-D3(BJ), 0.21 eV (62%) in rev-vdW-DF2, 0.19 eV (57%) in RPBE. An apparent activation energy of sticking is only a rough measure of the saddle's energy from the gas. RPBE has no dispersion term, so can put a state that dispersion binds, as it does a large adsorbed molecule, far too high. The methods' agreement is therefore also counted without it. A value “on a cluster” is a hybrid's on the slab, corrected to the named method on a cluster that is cut from it, and so isn't independent of that hybrid's."], "members": [{"member": "Ge, at the two atoms of one dimer (bare Ge and bare Ge)", "r²SCAN+rVV10": -0.72, "HSE06-D3(BJ)": -0.84, "rev-vdW-DF2": -0.67, "RPBE": 0.05, "ωB97M-V on a cluster": -0.85}, {"member": "Si, at the two atoms of one dimer (bare Si and bare Si)", "r²SCAN+rVV10": -0.65, "CCSD(T) on a cluster": -0.67, "HSE06-D3(BJ)": -0.83, "rev-vdW-DF2": -0.64, "RPBE": 0.06, "ωB97M-V on a cluster": -0.8}], "agreement": {"margin": 0.03, "all methods but RPBE and ωB97M-V on a cluster and CCSD(T) on a cluster": {"on_each_member's_sign": {"agree": 2, "disagree": 0}, "on_each_pair's_order": {"agree": 0, "disagree": 0, "too_close_to_tell": 1}}, "all methods": {"on_each_member's_sign": {"agree": 0, "disagree": 2}, "on_each_pair's_order": {"agree": 0, "disagree": 0, "too_close_to_tell": 1}}, "HSE06-D3(BJ) against r²SCAN+rVV10": {"on_each_member's_sign": {"agree": 2, "disagree": 0}, "on_each_pair's_order": {"agree": 0, "disagree": 0, "too_close_to_tell": 1}, "mean_difference": -0.15, "mean_absolute_difference_as_percent_of_the_mean_size": 21.9, "mean_absolute_difference_in_changes_between_members_as_percent_of_their_mean_size": 85.7}, "rev-vdW-DF2 against r²SCAN+rVV10": {"on_each_member's_sign": {"agree": 2, "disagree": 0}, "on_each_pair's_order": {"agree": 0, "disagree": 0, "too_close_to_tell": 1}, "mean_difference": 0.03, "mean_absolute_difference_as_percent_of_the_mean_size": 4.4, "mean_absolute_difference_in_changes_between_members_as_percent_of_their_mean_size": 57.1}, "RPBE against r²SCAN+rVV10": {"on_each_member's_sign": {"agree": 0, "disagree": 2}, "on_each_pair's_order": {"agree": 0, "disagree": 0, "too_close_to_tell": 1}, "mean_difference": 0.74, "mean_absolute_difference_as_percent_of_the_mean_size": 108.0, "mean_absolute_difference_in_changes_between_members_as_percent_of_their_mean_size": 85.7}, "ωB97M-V on a cluster against r²SCAN+rVV10": {"on_each_member's_sign": {"agree": 2, "disagree": 0}, "on_each_pair's_order": {"agree": 1, "disagree": 0}, "mean_difference": -0.14, "mean_absolute_difference_as_percent_of_the_mean_size": 20.4, "mean_absolute_difference_in_changes_between_members_as_percent_of_their_mean_size": 28.6}}}, {"quantity": "the reaction energy, in eV", "methods_and_checks": ["Plane-wave PAW DFT on slabs in the DFT code, with no zero-point terms. A learned potential proposed the structures, r²SCAN+rVV10 converged them, and any other method is a single point on those. This sort of step missed our check against measurements. Against 3 measured activation energies of hydrides' and HCl's sticking on Si(001) and Ge(001), with zero-point terms added and the lowest of our mechanisms for each, r²SCAN+rVV10 was off by 0.33 eV on average (98% of their mean size), and too low in each. On the same structures the error was 0.26 eV (77%) in HSE06-D3(BJ), 0.21 eV (62%) in rev-vdW-DF2, 0.19 eV (57%) in RPBE. An apparent activation energy of sticking is only a rough measure of the saddle's energy from the gas. RPBE has no dispersion term, so can put a state that dispersion binds, as it does a large adsorbed molecule, far too high. The methods' agreement is therefore also counted without it. A value “on a cluster” is a hybrid's on the slab, corrected to the named method on a cluster that is cut from it, and so isn't independent of that hybrid's."], "members": [{"member": "Ge, at the two atoms of one dimer (bare Ge and bare Ge)", "r²SCAN+rVV10": -1.43, "HSE06-D3(BJ)": -1.58, "rev-vdW-DF2": -1.06, "RPBE": -0.3, "ωB97M-V on a cluster": -1.48}, {"member": "Si, at the two atoms of one dimer (bare Si and bare Si)", "r²SCAN+rVV10": -2.28, "CCSD(T) on a cluster": -2.31, "HSE06-D3(BJ)": -2.45, "rev-vdW-DF2": -2.09, "RPBE": -1.26, "ωB97M-V on a cluster": -2.35}], "agreement": {"margin": 0.03, "all methods but RPBE and ωB97M-V on a cluster and CCSD(T) on a cluster": {"on_each_member's_sign": {"agree": 2, "disagree": 0}, "on_each_pair's_order": {"agree": 1, "disagree": 0}}, "all methods": {"on_each_member's_sign": {"agree": 2, "disagree": 0}, "on_each_pair's_order": {"agree": 1, "disagree": 0}}, "HSE06-D3(BJ) against r²SCAN+rVV10": {"on_each_member's_sign": {"agree": 2, "disagree": 0}, "on_each_pair's_order": {"agree": 1, "disagree": 0}, "mean_difference": -0.16, "mean_absolute_difference_as_percent_of_the_mean_size": 8.6, "mean_absolute_difference_in_changes_between_members_as_percent_of_their_mean_size": 2.4}, "rev-vdW-DF2 against r²SCAN+rVV10": {"on_each_member's_sign": {"agree": 2, "disagree": 0}, "on_each_pair's_order": {"agree": 1, "disagree": 0}, "mean_difference": 0.28, "mean_absolute_difference_as_percent_of_the_mean_size": 15.1, "mean_absolute_difference_in_changes_between_members_as_percent_of_their_mean_size": 21.2}, "RPBE against r²SCAN+rVV10": {"on_each_member's_sign": {"agree": 2, "disagree": 0}, "on_each_pair's_order": {"agree": 1, "disagree": 0}, "mean_difference": 1.07, "mean_absolute_difference_as_percent_of_the_mean_size": 58.0, "mean_absolute_difference_in_changes_between_members_as_percent_of_their_mean_size": 12.9}, "ωB97M-V on a cluster against r²SCAN+rVV10": {"on_each_member's_sign": {"agree": 2, "disagree": 0}, "on_each_pair's_order": {"agree": 1, "disagree": 0}, "mean_difference": -0.06, "mean_absolute_difference_as_percent_of_the_mean_size": 3.2, "mean_absolute_difference_in_changes_between_members_as_percent_of_their_mean_size": 2.4}}}]}